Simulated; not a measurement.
{"formula": "NbRhGe", "space_group": "F-43m", "property": "point defect", "of": {"defect": "N on Ge's site"}, "method": {"name": "HSE06 supercell at one k-point, with the atoms held where r²SCAN left them after a search in PBEsol, and corrected for its size", "program": "VASP 6.6.1, with our DFT code for the band gap and the permittivities, and pydefect 0.10.1 for the correction"}, "notes": ["Only the nearest neighbours are listed, so longer bonds may be left out.", "The remaining notes are on the crystal's structure and ground state.", "In an intermetallic compound, boride, carbide or silicide of a transition metal, the gap in r²SCAN can be too wide as well as too narrow."], "caution": "Some of these results are doubtful; see the notes after them.", "structure": {"cell": {"a": 5.94}, "sites": [["Nb", "4a", 0, 0, 0], ["Rh", "4c", 0.25, 0.25, 0.25], ["Ge", "4b", 0.5, 0.5, 0.5]], "relaxed_in": "r²SCAN", "starting_structure": "a guess, made by putting other elements into a known structure and scaling its cell"}, "values": {"host_band_gap_eV": 1.34, "stable_charges": [1, -1, -2, -3], "transition_levels": [{"charges": "+1/-1", "above_valence_band_eV": 0.94, "below_conduction_band_eV": 0.4}, {"charges": "-1/-2", "above_valence_band_eV": 1.02, "below_conduction_band_eV": 0.32}, {"charges": "-2/-3", "above_valence_band_eV": 1.11, "below_conduction_band_eV": 0.24}]}, "ground_state": {"method": "r²SCAN", "program": "our DFT code", "energy_above_hull_meV_per_atom": 7, "magnetic_order": "none"}, "notes_on_the_results": {"notes": ["Charges from +1 to −3 were calculated, in a supercell of 48 atoms whose images lie 10.3 Å apart. There, at one mean-value k-point, away from Γ, VASP relaxed 21 defect structures with PBEsol, and then, with r²SCAN, the best at each charge that the defect held. A relaxation stops, often at its first step in the second functional, once it is predicted to gain under 4 meV more in the first or 8 meV in the second, and that gain is counted. One that runs out of steps may have up to 50 meV left. The size correction (after Kumagai and Oba) uses a static permittivity of 29.", "VASP then ran HSE06 on five of the defect's structures and on the perfect cell, with the atoms held. Those are the states that were stable in r²SCAN or might become so, and the hybrid hasn't tested any other charge. The valence-band top is the perfect cell's highest level, moved by r²SCAN's step from its k-point to the true top, and the gap of 1.3 eV is HSE06's by our DFT code.", "As the Fermi level rises through the gap, the defect's charge goes from +1 to −1, then −2, then −3. (+1/−1) lies 0.94 eV above the valence-band top and 0.40 eV below the conduction-band bottom. It takes more than one electron at once (negative U), and there the charge 0 lies 0.31 eV higher. (−1/−2) lies 1.02 eV above the valence-band top and 0.32 eV below the conduction-band bottom. (−2/−3) lies 1.11 eV above the valence-band top and 0.24 eV below the conduction-band bottom.", "Counting from the valence-band top, the study from r²SCAN's energies, in the same gap, has (+1/−1) at 1.07 eV; (−1/−2) at 1.09 eV; (−2/−3) at 1.16 eV. Not all of that study's levels are settled.", "At a charge of +1, it has 4 Rh at 2.49 Å and 6 Nb at 2.93 to 2.96 Å, where Ge had 4 Rh at 2.57 Å and 6 Nb at 2.97 Å. At a charge of −1, it has 3 Nb at 2.01 to 2.94 Å and 2 Rh at 2.12 to 2.66 Å, where Ge had 4 Rh at 2.57 Å and 6 Nb at 2.97 Å (of which 3 Nb are now 3.67 to 4.18 Å away and 2 Rh are now 2.86 to 3.96 Å away), and lies 1.4 Å off the site. At a charge of −2, with one unpaired electron and 65% of the atoms' spin on five Nb, it has 3 Nb at 2.03 to 2.97 Å and 1 Rh at 2.07 Å, where Ge had 4 Rh at 2.57 Å and 6 Nb at 2.97 Å (of which 3 Nb are now 3.73 to 4.21 Å away and 3 Rh are now 2.90 to 4.08 Å away), and lies 1.6 Å off the site. At a charge of −3, it has 3 Nb at 2.02 to 2.89 Å and 1 Rh at 2.07 Å, where Ge had 4 Rh at 2.57 Å and 6 Nb at 2.97 Å (of which 3 Nb are now 3.74 to 4.22 Å away and 3 Rh are now 2.94 to 4.09 Å away), and lies 1.6 Å off the site.", "This method has missed carriers that trap themselves on low-spin Co in its oxides, so it may miss one on Rh here, and a level near a band edge may in truth be deeper. That near the conduction-band bottom, and at so high a charge, (−2/−3) may not lie in the gap at all, given the error of the correction for the cell's size.", "In r²SCAN another spin lay about as low at a charge of −1. The hybrid wasn't run with that spin, so such a charge may be more stable than it seems here.", "The charge −2 is stable by only 0.05 eV, which is within this method's error, so it may not be stable at all.", "The remaining notes are on the crystal's structure and ground state.", "The crystal lies 7 meV per atom above another structure of this formula, one from the Materials Project in space group Pnma."], "on_the_method": {"known_error": "Twenty donors' levels were 0.13 eV from measured ones on average, but the eight deeper than 0.1 eV were 0.3 off and the worst 1.2."}}, "run_times": {"this_property": ["Our DFT code, r²SCAN single point (3 atoms, 6×6×6 k-mesh): 5 s on 4 vCPUs (Intel Xeon).", "Our DFT code, HSE06 single point with band energies (3 atoms, 7×7×7 k-mesh, bands at 3 k-points): 23 s on 16 vCPUs (Intel Xeon).", "Our DFT code, r²SCAN single point with band energies (3 atoms, 7×7×7 k-mesh, bands at 4 k-points): 6 s on 4 vCPUs (Intel Xeon).", "Our DFT code, r²SCAN DFPT Γ-point phonons, permittivity and Born charges with their ground state (3 atoms, 432 k-points, 1,024-point k-mesh for the density and further k-points of its own for the field's response): 32 s on 4 vCPUs (Intel Xeon).", "pydefect, finite-size charge corrections, 27 runs: 2 to 3 s each on 4 vCPUs (AMD EPYC), summing to 64 s.", "Its runs, timed or not, include those on the perfect crystal, and the semilocal search for the defect's structures."]}}